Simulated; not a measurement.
{"formula": "Ba2CdUS6", "space_group": "C2/m", "property": "effective masses", "method": {"name": "r²SCAN+rVV10 without spin–orbit coupling or phonons, as the bare bands' conductivity masses, averaged over each edge's carriers at 300 K", "program": "The DFT code and BoltzTraP2 26.3.1"}, "notes": ["A carrier's mass is the harmonic mean over directions.", "The distance to the next band is the least at one k-point, among the states within 0.1 eV of the edge.", "A density-of-states mass gives the effective density of states at 300 K, and can lie under the conductivity mass where a band isn't parabolic.", "Values are capped at 50 mₑ. A heavier mass is only rough, and the interpolation's noise can make it far too light.", "In reality an actinide's 5f bands are much changed by spin–orbit coupling and by correlation, which are left out, so the figures for any edge that is made of them are only a rough guide.", "Coordinates of k are in the reciprocal axes of the conventional cell.", "The remaining notes are on the crystal's structure and ground state.", "With spin–orbit coupling a gap in r²SCAN+rVV10 is usually too narrow, so it needn't be nearer the real one than the gap without."], "caution": "Some of these results are doubtful; see the notes after them.", "structure": {"cell": {"a": 12.416, "b": 7.07, "c": 7.351, "beta": 126.12}, "sites": [["Ba", "4i", 0.2537, 0, 0.7465], ["Cd", "2a", 0, 0, 0], ["U", "2d", 0, 0.5, 0.5], ["S", "4i", 0.2552, 0, 0.1733], ["S", "8j", 0.0447, 0.2524, 0.3035]], "relaxed_in": "r²SCAN+rVV10", "starting_structure": "a calculated one from the Alexandria database"}, "values": {"electron_mass_mₑ": "over 50", "electron_masses_by_direction_mₑ": {"at 17° from the normal to the ab plane": "over 50", "along b": "over 50", "at 17° from a": "over 50"}, "electron_density_of_states_mass_mₑ": 36, "effective_density_of_conduction_states_at_300_K_per_cm3": 5.4e+21, "conduction_bottom_at": "zone-boundary point k = (1, 0, −0.5)", "distance_to_the_next_conduction_band_eV": 0.26, "hole_mass_mₑ": 1.4, "hole_masses_by_direction_mₑ": {"along b": 0.78, "at 4° from c": 1.4, "at 4° from the normal to the bc plane": 13}, "hole_density_of_states_mass_mₑ": 2.4, "effective_density_of_valence_states_at_300_K_per_cm3": 9.4e+19, "valence_top_at": "zone-boundary point k = (1, 0, 0)", "distance_to_the_next_valence_band_eV": 0.19}, "ground_state": {"method": "r²SCAN+rVV10", "program": "dft", "energy_above_hull_meV_per_atom": 17, "magnetic_order": "none"}, "notes_on_the_results": {"notes": ["The conduction band comes within 0.02 eV of its bottom at the zone-boundary point k = (1, 0, 0) too.", "Electrons, whose edge lies at the zone-boundary point k = (1, 0, −0.5): 790 mₑ at 17° from the normal to the ab plane, 890 along b and 2000 at 17° from a, with a harmonic mean of 1000. Their band comes within 0.02 eV of that edge at the zone-boundary point k = (1, 0, 0), where the gap counts as direct. Their density-of-states mass, with all bands and valleys, is 36.0 mₑ. At the edge's own wavevector, the next band lies 0.31 eV higher. Among the states within 0.1 eV of the edge, that vertical distance falls to about 0.26 eV.", "HSE06 puts a band edge in another valley, so the masses may differ from these.", "The gap of these bands, 1.05 eV, is well under HSE06's with spin–orbit coupling, 1.79, so their edges may be other states than the real ones, or have other shapes.", "The remaining notes are on the crystal's structure and ground state.", "At its size, the gap in r²SCAN+rVV10 is typically 20 to 40% too narrow, by our tests, and can be under half the real one."], "on_the_method": {"known_error": "We have no test on bands as narrow as its electrons', whose masses depend strongly on the functional, and whose real carriers often hop as small polarons."}}, "run_times": {"this_property": ["r²SCAN+rVV10 single point with band energies, 5 runs (10 atoms, 45 k-points): from 8 s (bands at 57 k-points) to 57 s (bands at 320 k-points) on 16 vCPUs (Intel Xeon), summing to 2.3 min.", "BoltzTraP2, band interpolation and Boltzmann transport (10 atoms, 7 bands, 576 irreducible k-points): 5 s on 4 vCPUs (AMD EPYC).", "Together these used 37 vCPU-minutes."]}}